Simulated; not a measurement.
{"formula": "Zn2SiO4", "space_group": "I-42d", "property": "pair of antisites", "of": {"defect": "Si and Zn on each other's sites", "charge": 0}, "method": {"name": "r²SCAN supercell, relaxed in a fixed cell", "program": "dft", "known_error": "It wasn't checked against measurement; in seven tests a larger cell changed it by up to 0.34 eV, and may change it by more where the two atoms aren't neighbours or leave their sites."}, "notes": ["Two nearby atoms of unlike elements, from among Si and Zn, were exchanged in a supercell of 112 atoms that repeats every 11.8 Å, and all atoms were relaxed in the fixed cell.", "Only the neutral defect was calculated, though in a crystal with a gap a charged one may cost less.", "The remaining notes are on the crystal's structure and ground state.", "The measured crystal that matches it was made under high pressure, and may be only metastable at normal pressure.", "A real form can lie above another if it is made at high pressure or temperature. DFT can also misrank two forms, as r²SCAN puts rutile above anatase, and hcp Co above bcc.", "The gap in r²SCAN is typically 20 to 30% too narrow, by our tests."], "caution": "The crystal's structure or ground state is in some doubt; see the notes after the results.", "values": {"energy_to_exchange_two_nearby_atoms_eV": 3.46}, "structure": {"cell": {"a": 7.013, "c": 6.441}, "sites": [["Zn", "8d", 0.3438, 0.25, 0.125], ["Si", "4a", 0, 0, 0], ["O", "16e", 0.0151, 0.693, 0.3921]], "relaxed_in": "r²SCAN", "starting_structure": "a measured one from the Crystallography Open Database"}, "ground_state": {"method": "r²SCAN", "program": "dft", "energy_above_hull_meV_per_atom": 16, "magnetic_order": "none"}, "notes_on_the_results": {"notes": ["The cheapest pair is Si–Zn (3.18 Å), whose exchange takes 3.46 eV.", "The mean distance to the atoms that were nearest to each site goes from 1.64 to 1.95 Å with Zn on Si's site (4 O, which end at 1.88 to 2.13 Å) and from 1.96 to 1.66 Å with Si on Zn's site (4 O). The distances that shorten by 0.4 Å or more, to under 3.6 Å, are 1 O–Zn from 3.74 to 3.33 Å, 1 O–O from 3.10 to 2.63 Å and 3 O–O from 3.33 to 2.76 Å.", "The crystal's gap in r²SCAN is 3.40 eV, and the swap leaves 6.0 electrons in it, about 0.5 eV above the valence band, and 6.0 electrons in it, about 1.1 eV above the valence band. Further filled levels lie up to about 0.2 eV above the valence band.", "A learned potential (PET-OMat) gave DFT its first guesses, and found no other low minimum by pushing the atoms around this pair, leaving aside any in which it goes back. Also relaxed: Si–Zn (3.09 Å), 0.04 eV higher.", "The remaining notes are on the crystal's structure and ground state.", "The crystal lies 16 meV per atom above another structure of this formula, a measured one (COD 9007627) in space group R-3."]}, "run_times": {"this_property": ["The learned potential PET-OMat, relaxations of a supercell with an antisite pair (112 atoms, 2 defect positions): 2.5 min on 16 vCPUs (AMD EPYC).", "r²SCAN relaxation in a fixed cell, 3 runs (112 atoms, 4 k-points): from 32 s to 46 s (both of those: 5 steps) on 16 vCPUs (AMD EPYC), summing to 1.9 min.", "r²SCAN single point, 6 runs (112 atoms): from 37 s (4 k-points, spin-polarised) to 2.2 min (3×3×3 k-mesh) on 16 vCPUs (AMD EPYC), summing to 6.4 min.", "r²SCAN single point, 2 runs (14 atoms): 7 s (32 k-points) and 15 s (6×6×6 k-mesh) on 4 vCPUs (AMD EPYC).", "Together these used 2.9 vCPU-hours.", "Its runs, timed or not, include those on the perfect crystal."]}}